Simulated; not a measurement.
{"formula": "Cs2KGdBr6", "space_group": "Fm-3m", "property": "refractive index and optical absorption", "method": {"name": "r²SCAN+rVV10 by independent particles, moved to HSE06's gap, without excitons, local fields, phonons or spin–orbit coupling", "program": "dft", "known_error": "We have no test on magnets, and in our tests on 54 other crystals with direct gaps over 1.2 eV, it missed the refractive index measured below the gap by 3% on average."}, "notes": ["In a magnet one shift for all transitions is crude, and those within an ion's own shell, which colour many such crystals, are missing. r²SCAN+rVV10 misplaces the f levels of Gd, so the transitions from or to them are unreliable.", "The onsets rest on HSE06's gap, which is too narrow in such halides, and leave out excitons, which lower a real edge and so take back part of that error. In our tests on five, that gap lay from 1.5 eV under the measured edge of absorption to 0.3 above it.", "The remaining notes are on the crystal's structure and ground state.", "The gap of a halide in r²SCAN+rVV10 is typically 25 to 35% too narrow, by our tests.", "r²SCAN+rVV10 can choose the wrong magnetic order, or give one to a crystal that really has none."], "caution": "The crystal's structure or ground state is in some doubt; see the notes after the results.", "structure": {"cell": {"a": 11.69}, "sites": [["Cs", "8c", 0.25, 0.25, 0.25], ["K", "4a", 0, 0, 0], ["Gd", "4b", 0.5, 0.5, 0.5], ["Br", "24e", 0.2612, 0, 0]], "relaxed_in": "r²SCAN+rVV10", "starting_structure": "a guess, made by putting other elements into another crystal's structure, and relaxing or resizing it with learned potentials"}, "values": {"refractive_index_at_long_wavelengths": 1.66, "electronic_permittivity": 2.75, "refractive_index_at_589_nm": 1.68, "abbe_number": 41, "onset_of_direct_absorption_at_1_per_μm_eV": 5.49, "onset_above_band_gap_eV": 0.07, "onset_of_direct_absorption_at_10_per_μm_eV": 6.61, "direct_absorption_at_589_nm_per_μm": 0, "efficiency_of_an_ideal_solar_cell_0.5_μm_thick_by_direct_absorption_percent": 0.0}, "ground_state": {"method": "r²SCAN+rVV10", "program": "dft", "energy_above_hull_meV_per_atom": 26, "magnetic_order": "ferromagnetic", "kind_of_order_is_decided_in_this_method": false}, "notes_on_the_results": {"notes": ["Every transition is moved up by 1.65 eV, which makes the least direct gap 5.42 eV, as in HSE06. That is also its band gap.", "The transition across r²SCAN+rVV10's least direct gap, at Γ, is forbidden or nearly so: its Kane energy 2|p|²/m is under 0.01 eV. The first transition at that point whose mean Kane energy is 1 eV or more lies 1.04 eV higher.", "Up to 12 eV, the mean ε₂, smoothed by 0.1 eV, has 6 peaks, of which the lowest in energy and the most prominent are 0.32 at 5.7 eV, 2.8 at 7.7 eV, 4.4 at 9.0 eV and 4.7 at 10.0 eV.", "The remaining notes are on the crystal's structure and ground state.", "The magnetic order is undecided, since the lowest states are too close to rank with confidence. The spins lie 8.3 Å or more apart and hardly couple, so they would be paramagnetic at all but the lowest temperatures."]}, "run_times": {"this_property": ["HSE06 single point with band energies (10 atoms, 16 k-points, bands at 2 k-points, spin-polarised): 39 s on 16 vCPUs (Intel Xeon).", "r²SCAN+rVV10 single point with independent-particle optics (10 atoms, 128 k-points, 126 bands, k·p interpolation between the k-points, spin-polarised): 80 s on 4 vCPUs (Intel Xeon).", "r²SCAN+rVV10 single point with independent-particle optics (10 atoms, 128 k-points, 1 k-point for the optics, 43 empty bands, spin-polarised): 92 s on 4 vCPUs (Intel Xeon).", "Together these used 22 vCPU-minutes."]}}